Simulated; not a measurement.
{"formula": "Ag3MgF6", "space_group": "P2_1/c", "property": "orbital make-up of the electronic states", "method": {"name": "r²SCAN, with Löwdin's projections of the states", "program": "our DFT code", "known_error": "In our tests on 61 crystals, our DFT code and VASP agreed within 0.05 eV on a centre and 1 point on a share nine times in ten, but another choice of orbitals often changes a share by 10 to 60% of itself, and typically moves a centre by 0.1 eV, or by 0.3 for an early metal's d and 0.7 for a metal's p."}, "notes": ["Our DFT code projects the states on free atoms' orbitals, made orthogonal by Löwdin's method, and our own script averages over energy, so counts and shares are approximate.", "A shell's centre is the mean energy of the middle 80% of its filled states, over all its element's atoms, and its marks are the means around their 10% and 90% points. Its count includes its share of the bonds, so a formally empty shell has one too.", "What a shell has below the lowest energy that is counted, as in the 2s bands of N, O and F, is left out, so its count can be short.", "Energies are from the valence-band top, and states are counted down to −12 eV. A shell may have gaps between its marks, so its centre is a mean and needn't be a level. Weight in a distant band can pull a mark far out, and the centre too.", "The shares of the highest filled and the lowest empty state are means over any states that are degenerate with them. Those within 0.3 eV can differ, since a flatter band nearby can outweigh that state.", "The rest of the states lies in shells that aren't named, such as most elements' outer s, or in no orbital, as between the atoms. Most metals' empty p shells aren't projected on, so their neighbours' counts and shares take in part of that weight.", "The remaining notes are on the crystal's structure and ground state.", "r²SCAN can choose the wrong magnetic order, or give one to a crystal that really has none."], "caution": "The crystal's structure or ground state is in some doubt; see the notes after the results.", "values": {"filled_shells": {"Ag 4d": {"electrons_per_atom": 9.7, "centre_eV": -1.42, "lower_mark_eV": -4.4, "upper_mark_eV": -0.3}, "F 2p": {"electrons_per_atom": 5.7, "centre_eV": -3.83, "lower_mark_eV": -5.3, "upper_mark_eV": -1.6}}, "shares_within_0.3_eV_of_the_valence_band_top_percent": {"Ag 4d": 77, "F 2p": 21, "the rest": 1}, "shares_within_0.3_eV_of_the_conduction_band_bottom_percent": {"Ag 4d": 63, "F 2p": 35, "the rest": 2}, "shares_of_the_highest_filled_state_percent": {"Ag 4d": 74, "F 2p": 25, "the rest": 1}, "shares_of_the_lowest_empty_state_percent": {"Ag 4d": 63, "F 2p": 34, "the rest": 3}, "other_spins_edge_below_the_valence_band_top_eV": 0.04, "other_spins_edge_above_the_conduction_band_bottom_eV": 1.92, "top_and_bottom_have_opposite_spins": false}, "structure": {"cell": {"a": 5.428, "b": 5.624, "c": 10.036, "beta": 119.5}, "sites": [["Ag", "2a", 0, 0, 0], ["Ag", "4e", 0.2674, 0.0531, 0.7569], ["Mg", "2d", 0.5, 0, 0.5], ["F", "4e", 0.1897, 0.0346, 0.2897], ["F", "4e", 0.2644, 0.697, 0.0611], ["F", "4e", 0.3717, 0.2076, 0.0625]], "relaxed_in": "r²SCAN", "starting_structure": "a calculated one from the Alexandria database"}, "ground_state": {"method": "r²SCAN", "program": "our DFT code", "energy_above_hull_meV_per_atom": 28, "magnetic_order": "ferromagnetic", "kind_of_order_is_decided_in_this_method": false}, "notes_on_the_results": {"notes": ["The remaining notes are on the crystal's structure and ground state.", "The magnetic order is undecided, since the lowest states are too close to rank with confidence.", "The gap depends on the order: in r²SCAN and on the same k-points, another state, with opposed spins and no net moment, has a gap that is 0.07 eV wider.", "Without a U, the gap in r²SCAN of a compound with moments on an open d shell can be several times too narrow."]}, "run_times": {"this_property": ["Our DFT code, r²SCAN single point with density of states (20 atoms, 120 k-points, 700-point k-mesh for the density of states, spin-polarised): 86 s on 16 vCPUs (AMD EPYC)."]}}